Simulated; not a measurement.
{"property": "migration barrier, by several methods", "host": "ZnO", "host_structure": "wurtzite", "defect": "interstitial V", "charge": 2, "unpaired_electrons": 3, "definition": "The highest point of the lowest path that was found on which the guest can travel without end in at least one direction, counted from the defect's lowest form (a form is a relaxed local minimum), at a fixed charge and spin. As for diffusion in equilibrium, the path needn't pass through that form, though a guest that starts there has to get out of it first. The guest may take a host atom's site while that atom stays beside it (within 3.3 Å for the lowest form, unless the path has a lower one, and about 4.7 Å on the way, or 0.3 Å more in the larger cell). It leaves out the energy to form the defect, and any trapping at others. That path is r²SCAN's, for travel within the (0 0 1) plane. A rough first look in r²SCAN tried the charges +5, +4, +3 and +2. This one was taken as the lowest of those over part of the gap. It needn't be the stable one at a given Fermi level.", "in_every_method": "The structures are r²SCAN's, in fixed supercells on the host's r²SCAN lattice, and the other methods' values are at those. A method shares the doubts of those that it builds on. There is no zero-point, thermal or spin–orbit term, and the two functionals have no added dispersion term. The number of unpaired electrons is held. A charged cell has a uniform background, and no correction, which would nearly cancel in a barrier.", "check_against_measurements": "The only measured barriers of interstitials in oxides were of H, Li and He in TiO₂, SnO₂ and In₂O₃. The methods agreed far better with each other than with those. The search can miss a lower form or path, which no later method would mend, and a measured barrier can include trapping or be along a harder direction.", "methods": [{"method": "r²SCAN", "program": "dft", "how": "Plane-wave PAW DFT, on the host's r²SCAN lattice, with the supercell fixed and all atoms free. Forms were relaxed from many starts and joined by climbing-image elastic bands, in r²SCAN at 420 eV, in 96 sites with one mean-value k-point. The search then went on from its low forms and hops in 300 sites with one mean-value k-point. In all it took 254 relaxations and 193 bands in r²SCAN. r²SCAN's barrier is from single points on the deciding structures, at 520 eV with 2×2×2 k-points. Those runs were made earlier, and aren't among the times below.", "known_error": "It missed 5 measured barriers in oxides by 0.42 eV on average (at worst 1.16 too low).", "doubts": ["Some of these results are doubtful; see the notes after them."], "barrier_eV": 1.04, "notes_on_the_results": {"doubts": ["In r²SCAN a form with the displaced host atom further from the guest, or the host further rearranged, lies up to 0.2 eV below the lowest compact form. It isn't the zero here, so the barrier may be too low by that much, or the defect may break up before it travels.", "At the lowest form or the saddle a carrier is only weakly bound, and spreads over much of the supercell."]}}, {"method": "HSE06", "program": "dft", "how": "r²SCAN's value, plus the change from r²SCAN to HSE06 in self-consistent single points, in 96 sites at 520 eV with one mean-value k-point.", "known_error": "It missed 5 measured barriers in oxides by 0.44 eV on average (at worst 1.17 too low).", "doubts": ["Some of these results are doubtful; see the notes after them."], "barrier_eV": 0.86, "notes_on_the_results": {"doubts": ["In earlier runs, with structures that HSE06 relaxed itself, its barrier was 1.11 eV, so r²SCAN's may not suit this or the later methods."]}}, {"method": "RPA+ on r²SCAN's orbitals", "program": "dft", "how": "r²SCAN's value, plus the change from r²SCAN to exact exchange with random-phase correlation and a local short-range correction, evaluated once on r²SCAN's orbitals. That is for the whole cell of 96 sites at 500 eV, without the cores' correlation, at the one k-point (½, ½, 0).", "known_error": "It missed 5 measured barriers in oxides by 0.47 eV on average (at worst 1.16 too low). Another k-point moved its change by up to 0.24 eV in a test with a small gap, and by 0.03 or less in four others.", "doubts": ["Some of these results are doubtful; see the notes after them."], "barrier_eV": 0.82, "each_run_with_its_scf": ["52.2 minutes on 32 vCPUs, with 35 GiB", "47.0 minutes on 32 vCPUs, with 35 GiB"], "notes_on_the_results": {"doubts": ["r²SCAN's gap at that k-point is only 0.20 eV in one structure, and the RPA is unsure at small gaps.", "r²SCAN's own value at that k-point differs by 0.65 eV from that with the cell's usual sampling, so the defect's levels disperse or its state differs."]}}, {"method": "RPA+ on HSE06's orbitals", "program": "dft", "how": "HSE06's value, plus the change from HSE06 to exact exchange with random-phase correlation and a local short-range correction, evaluated once on HSE06's orbitals. That is for the whole cell of 96 sites at 500 eV, without the cores' correlation, at the one k-point (½, ½, 0).", "known_error": "It missed 5 measured barriers in oxides by 0.47 eV on average (at worst 1.16 too low). Other k-points moved its change by up to 0.05 eV in five hops in Si and Ge.", "doubts": ["Some of these results are doubtful; see the notes after them."], "barrier_eV": 0.78, "each_run_with_its_scf": ["78.8 minutes on 60 vCPUs, with 49 GiB", "75.4 minutes on 60 vCPUs, with 49 GiB"], "notes_on_the_results": {"doubts": ["HSE06's gap at that k-point is only 0.49 eV in one structure, and the RPA is unsure at small gaps.", "HSE06's own value at that k-point differs by 0.69 eV from that with the cell's usual sampling, so the defect's levels disperse or its state differs.", "The program warned of gap_may_close, as given below."]}}, {"method": "CCSD(T) embedded in RPA+", "program": "dft", "how": "The value in RPA+ on HSE06's orbitals, plus the change when coupled cluster with singles, doubles and perturbative triples replaces it for a region around the defect, in the same cell and at the same k-point. It keeps about 8 to 11 virtual natural orbitals for each occupied one, with an MP2 correction for more. The rest of the crystal stays in RPA+.", "known_error": "It missed 5 measured barriers in oxides by 0.46 eV on average (at worst 1.13 too low). A larger region or more virtual orbitals moved it by up to 0.03 eV in five simple closed-shell hops.", "why_null": "It wasn't run, since a region of whole shells, with all the nearest neighbours of the atoms that change, would have over about 33 occupied orbitals, the limit that was set for these machines' memory.", "barrier_eV": null}], "warnings_in_those_runs": {"gap_may_close": "In an SCF for embedding: The band gap may be spurious or overestimated because this calculation uses exact exchange with too few k-points."}, "structures": {"about": "r²SCAN's places in the smaller cell, in Å, of the atoms near the change, at the minimum and then at the saddle, where like atoms are paired by nearness. The saddle needn't lie beside the minimum, so the arrows needn't show a single hop, and an atom's periodic image may be nearer to the guest than the place that is shown.", "unit_cell_ang": [[3.235, 0.0, 0.0], [-1.618, 2.802, 0.0], [0.0, 0.0, 5.211]], "supercell_ang": [[0.0, 0.0, 10.422], [0.0, 11.207, 0.0], [-9.705, -5.603, 0.0]], "atoms": ["V 0.00 0.00 0.00 → 0.64 0.43 0.22", "O -1.68 -0.78 -0.55 → -2.10 -1.05 -1.03", "Zn -1.76 -1.15 -3.72 → -1.96 -1.14 -3.07", "Zn -1.86 0.58 -1.94 → -1.38 0.62 -1.38", "O -1.75 -3.00 -3.57 → -1.75 -2.95 -3.54", "O 1.47 -0.89 -0.78 → 1.58 -0.87 -0.79", "O -0.11 0.03 1.89 → -0.06 0.06 1.93", "O -3.28 0.09 -3.39 → -3.42 0.04 -3.49", "O -0.20 1.76 -0.84 → -0.08 1.95 -0.83", "Zn -1.76 -2.77 -0.18 → -1.73 -2.78 -0.21", "O -0.25 0.08 -3.34 → -0.27 0.07 -3.26", "Zn -3.51 0.00 0.06 → -3.58 -0.09 -0.09", "O -3.27 1.79 -0.91 → -3.16 1.77 -0.85", "O -1.74 -0.94 -5.85 → -1.75 -0.91 -6.01", "Zn -3.53 2.11 -2.95 → -3.41 1.90 -2.88", "Zn -0.01 2.06 -2.91 → -0.03 2.05 -3.05", "Zn -1.75 -3.01 -5.59 → -1.74 -2.84 -5.52", "O -1.75 2.82 -3.40 → -1.76 2.83 -3.40", "Zn -1.77 2.91 -0.14 → -1.74 2.98 -0.07", "Zn -0.06 0.10 -5.45 → -0.17 0.02 -5.34", "Zn -3.44 0.10 -5.49 → -3.40 0.03 -5.48", "Zn 3.18 0.03 -0.19 → 3.32 -0.01 -0.20", "Zn 1.50 2.84 -0.21 → 1.65 2.98 -0.17", "Zn 1.58 -0.95 2.49 → 1.57 -0.97 2.58", "Zn -0.12 1.96 2.47 → -0.12 1.98 2.59", "O 3.10 0.03 1.77 → 3.09 0.00 1.77", "O -3.35 -3.68 -0.83 → -3.36 -3.73 -0.84", "O 1.48 2.81 1.75 → 1.48 2.82 1.79", "Zn -3.39 -3.75 -2.80 → -3.38 -3.77 -2.81", "O -4.97 -0.91 -0.81 → -5.12 -0.94 -0.86", "O 3.09 1.88 -0.83 → 3.12 1.85 -0.82", "Zn -1.75 -0.95 2.52 → -1.73 -0.92 2.42", "O -1.74 -2.76 1.81 → -1.73 -2.76 1.76", "Zn -4.95 -0.88 -2.79 → -5.03 -0.90 -2.83", "O -3.36 0.03 1.97 → -3.36 0.01 1.82", "Zn -0.12 -3.76 -2.79 → -0.11 -3.74 -2.80", "Zn 1.52 -2.82 -0.20 → 1.52 -2.76 -0.18", "Zn 1.44 -0.88 -2.80 → 1.43 -0.89 -2.78", "O -0.14 -3.68 -0.82 → -0.10 -3.66 -0.83"]}, "run_times": ["r²SCAN single point, in the DFT code, 2 runs (97 atoms): 20 to 21 s each on 16 vCPUs (AMD EPYC).", "HSE06 single point, in the DFT code, 2 runs (97 atoms): 157 to 172 s each on 16 vCPUs (AMD EPYC).", "RPA+ single point on r²SCAN's orbitals, in the DFT code, 2 runs (97 atoms): 2,821 to 3,136 s each on 32 vCPUs (AMD EPYC).", "RPA+ single point on HSE06's orbitals, in the DFT code, 2 runs (97 atoms): 4,526 to 4,728 s each on 60 vCPUs (Intel Xeon)."]}